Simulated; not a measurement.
{"formula": "Ga2TeSe2", "space_group": "Cc", "property": "band gap under pressure", "method": {"name": "r²SCAN+rVV10, from cells of slightly less and more volume with the shape and atoms relaxed, at 0 K", "program": "dft", "known_error": "In our tests of r²SCAN on nine mostly stiff crystals without moments, the gap's dE/d ln V was on average 1.0 eV from the measured one and its dE/dP 7 meV per GPa, though a soft crystal's error per GPa can be many times that."}, "notes": ["The slopes leave out spin–orbit coupling, which can change them.", "The remaining notes are on the crystal's structure and ground state.", "The gap in r²SCAN+rVV10 is typically 20 to 30% too narrow, by our tests."], "caution": "Some of these results are doubtful; see the notes after them.", "structure": {"cell": {"a": 11.899, "b": 7.017, "c": 7.638, "beta": 120.88}, "sites": [["Ga", "4a", 0, 0.0547, 0], ["Ga", "4a", 0.1673, 0.3934, 0.5057], ["Te", "4a", 0.0171, 0.4164, 0.1082], ["Se", "4a", 0.2065, 0.0895, 0.6528], ["Se", "4a", 0.3642, 0.4118, 0.1246]], "relaxed_in": "r²SCAN+rVV10", "starting_structure": "a calculated one from the Open Quantum Materials Database"}, "values": {"gap_slope_with_pressure_meV_per_GPa": null, "gap_slope_with_log_volume_eV": null, "least_direct_gap_slope_with_log_volume_eV": null, "hydrostatic_bulk_modulus_GPa": 31.1}, "ground_state": {"method": "r²SCAN+rVV10", "program": "dft", "energy_above_hull_meV_per_atom": 26, "band_gap_eV": 1.65, "band_gap_with_spin_orbit_eV": 1.55, "magnetic_order": "none"}, "notes_on_the_results": {"notes": ["With 2% less and more volume (steps of 0.02 in ln V), and the shape and atoms relaxed, the pressure changes by +0.66 and −0.58 GPa, which is a bulk modulus of 31.1 GPa. Each 1% of volume changes a by 0.35%, b by 0.46% and c by 0.21%, and the angles too.", "The r²SCAN+rVV10 gap changes by −35 meV when squeezed and by −25 meV when stretched. Those make no single slope. The squeezed side alone gives a dE/d ln V of 1.75 eV and the stretched side −1.25, and neither counts as a result.", "The least direct gap changes by −35 meV when squeezed and by −25 meV when stretched. Those make no single slope. The squeezed side alone gives a dE/d ln V of 1.75 eV and the stretched side −1.25, and neither counts as a result.", "The remaining notes are on the crystal's structure and ground state.", "The crystal lies 26 meV per atom above another structure of this formula, one from the Materials Project in space group I4_1md."]}, "run_times": {"this_property": ["r²SCAN+rVV10 relaxation in a fixed cell, 9 runs (10 atoms, 144 k-points): from 21 s (3 steps) to 40 s (6 steps) on 16 vCPUs (AMD EPYC), summing to 4.5 min.", "r²SCAN+rVV10 single point with band energies, 3 runs (10 atoms, 36 k-points, bands at 50 k-points): 11 to 13 s each on 16 vCPUs (AMD EPYC), summing to 36 s.", "Together these used 81 vCPU-minutes."]}}